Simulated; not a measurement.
{"property": "XPS core-level shifts at a defect", "host": "α-quartz SiO₂", "formula": "SiO2", "space_group": "P3_221", "defect": "Cd on a site of Si", "symbol": "Cd_Si(-2)", "charge": -2, "series": ["Core-level shifts of the host's atoms around a guest on a site of Si in α-quartz SiO₂"], "method": "Every value is calculated by DFT, and not measured, in the plane-wave PAW program VASP 6.6.1. The cell has 144 sites, on a lattice from r²SCAN in our DFT code, with one mean-value k-point, a cutoff of 410 eV and the PAW files Cd, O and Si_GW. The start is the lowest state of this charge in an earlier search of many sites, shapes and spins, in r²SCAN and HSE06. Its relaxation is in the meta-GGA r²SCAN, as a closed shell. That state's bonds, charges and core levels are used to choose at most three atoms, within 5.5 Å of the defect. On that structure, r²SCAN, the screened hybrid HSE06 and the GGA PBEsol give each one's binding energy as the difference of two total energies (ΔSCF), without and with a whole core hole. Its electron leaves the cell, the valence electrons relax, and the atoms and the other core electrons are held. The hole has no spin, and there is no spin–orbit coupling. Such an energy holds a constant of the PAW file, so only its shift is given, from a reference in the same supercell. Our own code aligns each cell with the perfect one by its far atoms' core levels, and takes out the potential of a charged defect's images, as Kumagai and Oba's point charges (Phys. Rev. B 89, 195205) in the crystal's calculated static permittivity. Bader charges are from critic2, with the smooth valence density summed in the whole density's basins, so they can differ from all-electron ones. The warm-ups start from neutral atoms' density, which in a charged cell draws a harmless warning from VASP's mixer (BRMIX).", "definitions": "A positive shift is to a higher binding energy. It's that between two peaks of one sample, with one Fermi level, in the limit of few defects. A defect that moves the Fermi level also moves all the peaks together, which isn't counted. A charged defect's own potential is counted, with no screening by free carriers or by a nearby defect of the other sign. The initial-state part is from the Kohn–Sham core level in the ground state, and the screening part is the rest, which is negative where the electrons screen the hole better than at the reference. The final state is the one that an SCF with a closed shell reached, and there are no satellites, widths or intensities. Few atoms lie beside a dilute defect, so a shift doesn't show that its peak could be seen. A small v is a vacancy.", "lab_check": "This method missed its lab check, whose mark was a mean miss of 25%. On 36 shifts of a host's atom with one or two known bonds changed, r²SCAN's mean miss was 0.63 eV, or 56% of the measured shifts' mean size (59% in HSE06 and 52% in PBEsol). Of the 34 that were measured at 0.3 eV or more, it gave 33 the right sign and 1 almost no shift, but it gave the smaller shift of Si–H in silicon the wrong sign. All are lines of O, C, Si, Ge or As, so no metal's line was checked, and none was measured at a lone defect in a bulk crystal. They are of the same bond at a surface, at an interface or in a film, where its strain, screening and charge differ. Our shift was too large in 13 of the 14 where our defect was charged (mostly O–H), and too small in 15 of the 22 where it was neutral. On 6 shifts between two forms of a guest, mostly in heavily doped or implanted samples, r²SCAN's mean miss was 2.55 eV (89%), with every sign right. Most of that miss is from two shifts in SiO₂ between forms of opposite charge, which it made about 2.5 times too large.", "known_error": "In our tests in r²SCAN, a cell about twice as large moved 35 shifts at 16 charged defects by a mean 0.02 eV (1.5% of their mean size) and at most 0.08, and 12 shifts at 6 neutral ones by a mean 0.04 eV (6%) and at most 0.15, at a deep defect in silicon. A cutoff of 600 eV with harder PAW files for the light elements moved 20 shifts by a mean 0.01 eV (0.7%). Like atoms' core levels in the perfect cells differ by up to 0.04 eV, and mostly by under 0.01, so a shift of under 0.1 eV means little. Searching 47 defects again, with three times the random moves, found a state that was over 0.1 eV lower at 5 of their 154 stable charges (3%), all in oxides.", "notes": ["Cd's own line isn't given, as this defect is the reference for Cd's other forms in this crystal.", "In our tests on a few gas molecules, the frozen core of this PAW file for Si made Si 2p shifts about 10% larger than all-electron ΔSCF's in PySCF with bonds to F or Cl, and about 20% with bonds to O."], "lines": [{"line": "O 1s", "atom": "O5", "which": "the O whose bonds the defect changes most, or one of several such, which is on or near a site of its own, 2.1 Å from the nearest part of the defect", "neighbours_in_r²SCAN": "1 Si at 1.56 Å and 1 Cd at 2.12 Å", "Bader_charge_in_r²SCAN_e": -1.5, "against": "the line of O in the perfect crystal", "shift_eV": {"r²SCAN": -4.36, "HSE06": -4.37, "PBEsol": -4.21}, "agreement_between_methods": "The three methods agree on the sign. They span 0.16 eV, or 4% of their mean size.", "parts_in_r²SCAN_eV": {"initial_state": -3.72, "screening": -0.64}, "alignment_and_images_included_in_r²SCAN_eV": -1.45, "reference_sites_in_r²SCAN": [{"neighbours": "2 Si at 1.61 to 1.62 Å", "Bader_charge_e": -1.62}]}, {"line": "Si 2p", "atom": "Si9", "which": "of the Si at and around the defect, the one with the largest initial-state shift, which is on or near a site of its own, 3.2 Å from the nearest part of the defect", "neighbours_in_r²SCAN": "4 O at 1.56 to 1.65 Å", "Bader_charge_in_r²SCAN_e": 3.2, "against": "the line of Si in the perfect crystal", "shift_eV": {"r²SCAN": -2.65, "HSE06": -2.66, "PBEsol": -2.59}, "agreement_between_methods": "The three methods agree on the sign. They span 0.07 eV, or 3% of their mean size.", "parts_in_r²SCAN_eV": {"initial_state": -2.54, "screening": -0.11}, "alignment_and_images_included_in_r²SCAN_eV": -1.4, "reference_sites_in_r²SCAN": [{"neighbours": "4 O at 1.61 to 1.62 Å", "Bader_charge_e": 3.23}]}], "structure_in_r²SCAN": {"shape": "One Cd lies on a 4-fold site of Si, with 4 O at 2.11 to 2.12 Å.", "largest_force_eV_per_Å": 0.02, "triplet_above_the_closed_shell_at_this_structure_and_k_point_eV": 5.44, "nearest_and_most_shifted_atoms": {"columns": "atom, x, y and z (Å from the defect's middle), Bader charge (e), and initial-state shift (eV; O 1s and Si 2p) from its own site in the perfect crystal, or for one of the defect's own atoms from its reference", "rows": ["Cd1 0.000 0.000 0.000 +1.31 –", "O2 -0.692 1.891 -0.617 -1.50 -3.68", "O3 1.985 0.414 0.579 -1.50 -3.69", "O4 -1.072 -0.907 1.589 -1.49 -3.70", "O5 -0.206 -1.356 -1.618 -1.50 -3.72", "Si6 2.592 -0.353 1.797 +3.20 -2.48", "Si7 -2.541 -0.493 1.900 +3.20 -2.53", "Si8 -1.658 2.053 -1.832 +3.19 -2.51", "Si9 0.862 -2.453 -1.898 +3.20 -2.54", "O10 1.842 -1.718 2.306 -1.62 -1.68", "O11 -0.686 2.442 2.360 -1.61 -1.44", "O12 -3.457 0.059 0.646 -1.62 -1.71", "O13 -2.504 0.753 -2.358 -1.62 -1.65", "O14 1.804 -2.964 -0.644 -1.62 -1.70", "O15 2.546 0.582 -2.450 -1.62 -1.40", "O16 1.342 3.561 1.139 -1.61 -1.41"]}, "primitive_cell_Å": ["4.9192 0.0000 0.0000", "-2.4596 4.2602 0.0000", "0.0000 0.0000 5.4160"], "supercell_matrix": [[-2, 1, 0], [-2, -3, 0], [2, 1, 2]], "nearest_image_Å": 13}, "run_times": ["r²SCAN relaxation in VASP, with core levels and a triplet's single point (144 atoms): 1,076 s on 16 vCPUs (AMD EPYC).", "r²SCAN relaxation of the perfect cell in VASP, with core levels and Bader charges (144 atoms): 271 s on 16 vCPUs (Intel Xeon).", "r²SCAN single point in VASP, and its Bader charges in critic2, 2 runs (144 atoms): 187 to 191 s each on 16 vCPUs (AMD EPYC).", "r²SCAN single points without a core hole and with each, in VASP, from a semilocal warm-up, 3 runs (144 atoms): 248 to 797 s each on 16 vCPUs (AMD EPYC, Intel Xeon).", "HSE06 single point without a core hole, in VASP, from a semilocal warm-up, 2 runs (144 atoms): 608 to 822 s each on 16 vCPUs (AMD EPYC).", "HSE06 single point with a core hole, in VASP, from a semilocal warm-up, 4 runs (144 atoms): 749 to 1,044 s each on 16 vCPUs (AMD EPYC).", "PBEsol single points without a core hole and with each, in VASP, from a semilocal warm-up, 3 runs (144 atoms): 152 to 330 s each on 16 vCPUs (AMD EPYC).", "PBEsol single point without a core hole, in VASP, from a semilocal warm-up (144 atoms): 74 s on 16 vCPUs (Intel Xeon)."]}